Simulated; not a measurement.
{"formula": "GdMoO4F", "space_group": "P2_1/c", "property": "Mössbauer parameters", "of": {"nucleus": "155Gd"}, "method": {"name": "r²SCAN", "program": "dft", "known_error": "In our tests its isomer shifts missed 17 measured ones by 0.02 mm/s on average, of a range of 0.7."}, "notes": ["The parameters are for atoms at rest. Velocities are for the γ ray of 86.5 keV. The coupling is eQVzz, for the ground level's tabulated quadrupole moment Q of +1270 mb (Stone, IAEA, INDC(NDS)-0833, 2021).", "The isomer shift is against a source in SmPd₃, from the density at the nucleus by a straight line that is fitted to the measured shifts of 17 sites. Thirteen of those sites are in closely related silicides, and none is in an oxide. In our tests on three metals, Vzz was 0.4 to 1.6 times the measured one.", "Spin–orbit coupling is left out, which can move the gradients at and beside Gd. In our tests it moved some heavy elements' by next to nothing, and Bi's in Bi₂Se₃ by over half.", "The gradients are those of the magnetic state, whose order, uneven filling of the orbitals or slight distortion can give a site a gradient or an asymmetry that the structure's symmetry forbids.", "The remaining notes are on the crystal's structure and ground state.", "In a wide-gap oxide of Ti, V, Nb, Ta, Mo or W, the gap in r²SCAN is typically 0 to 15% below the measured edge of absorption, by our tests.", "r²SCAN can choose the wrong magnetic order, or give one to a crystal that really has none."], "caution": "The crystal's structure or ground state is in some doubt; see the notes after the results.", "structure": {"cell": {"a": 5.257, "b": 12.41, "c": 6.74, "beta": 112.95}, "sites": [["Gd", "4e", 0.1385, 0.0527, 0.2993], ["Mo", "4e", 0.4223, 0.1428, 0.8701], ["O", "4e", 0.1953, 0.0661, 0.9606], ["O", "4e", 0.2665, 0.6535, 0.4106], ["O", "4e", 0.308, 0.2257, 0.2927], ["O", "4e", 0.4939, 0.0695, 0.6658], ["F", "4e", 0.0459, 0.5991, 0.9616]], "relaxed_in": "r²SCAN", "starting_structure": "a calculated one from the Materials Project"}, "values": {"sites": {"Gd": {"isomer_shift_mm_per_s": 0.58, "quadrupole_coupling_mm_per_s": 4.12, "Vzz_1e21_V_per_m2": 9.35, "asymmetry": 0.59, "Vzz_axis": "at 77° to its shortest bond (to F)"}}}, "ground_state": {"method": "r²SCAN", "program": "dft", "energy_above_hull_meV_per_atom": 0, "magnetic_order": "antiferromagnetic", "kind_of_order_is_decided_in_this_method": false}, "notes_on_the_results": {"notes": ["No hyperfine field is given, since in our tests at Eu and Gd its contact part was 3 to 8 times the whole measured field.", "The remaining notes are on the crystal's structure and ground state.", "The magnetic order is undecided, since the lowest states are too close to rank with confidence."]}, "run_times": {"this_property": ["r²SCAN single point with electric field gradients (28 atoms, 96 k-points, spin-polarised): 3.8 min on 16 vCPUs (AMD EPYC)."]}}